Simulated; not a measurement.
{"material": "amorphous Ta₀.₈Y₀.₂O₂.₃ on Si", "family": "amorphous insulators on silicon, germanium and other cubic channels", "design": {"channel": "Si", "host": "Ta", "guest": "Y", "share": 0.2, "nitrogen": 0}, "what": "one periodic stack of amorphous Ta₀.₈Y₀.₂O₂.₃ and Si(001), with two interfaces", "formula": "Ta27Y7O94Si88", "method": "A stack is periodic, with two abrupt interfaces on Si(001), and has no native oxide, interlayer, hydrogen or fixed charge. The insulator has just enough extra anions to take the electrons of the faces' cut bonds. The insulator was melted and quenched between the faces by the learned potential PET-MAD, with every mass set to 25 u, under restraints that keep the channel whole, its back bonds free of anions, the anions apart and the film unpolarised. Then r²SCAN relaxed it for up to about eight steps at one k-point, with the channel's inner planes held, and lined up the two sides by the potentials at their atoms. The insulator's edges are medians over 6 cells of the glass alone, which PET-MAD quenched and r²SCAN relaxed. They are from PBE0 with 1/ε∞ of exact exchange, in one snapshot of PET-MAD's zero-point and 300 K vibrations. The channel's edges are HSE06's at r²SCAN's lattice, with the valence edge raised as spin–orbit coupling raises r²SCAN's. The code is our DFT code, but for the channel's lattice and spin–orbit shift and the glass's ε∞, which are VASP's.", "check_against_measurements": {"summary": "This method failed its check, against internal photoemission from one group on 12 channels and photoemission from seven groups on silicon. Between channels, a change in the insulator's conduction edge over the channel's valence edge was 0.68 eV off (root mean square), where 0.5 was allowed and predicting no change gives 0.70. A change of insulator was 0.69 eV off for electrons, against 0.64, and 0.87 for holes, against 0.92. Without silica, both were about twice as far off as predicting no change. Against internal photoemission, the conduction edges of insulators other than silica lay 0.5 eV too low on silicon, on average, and 0.5 eV too high on germanium. Barriers for holes were 0.7 eV too high on average, and Al₂O₃'s and HfO₂'s on silicon 0.9 to 2.3 eV too high. Nine of the alloy channels weren't compared, SiGe among them. The channel's gap, which the barrier for electrons subtracts, is unchecked, as are the density, the permittivity and the bonds.", "properties": {}}, "caveats": ["The potential feels no long-range field, and it sets where the ions near the interface end up, and so the interface's dipole. Melting eight pairs again in r²SCAN moved their mean barriers by up to 0.7 eV, and the standard errors leave that out.", "A stack has a gap if r²SCAN gives it over 0.3 eV at its one k-point. The others are averaged in, and the mean is unsound if they are the majority.", "By our own rule, a cell is partly crystallised if its cations' strongest Bragg peak is over half a perfect crystal's. Glassy ones have 0.15 to 0.4 of it, and some lie between.", "The hybrid's gaps of these glasses can miss those of real films by about 2 eV either way. Silica's is 9.9 eV against a measured 8.9 (Afanas'ev and Stesmans, 2000)."], "against_photoemission": "This very pair wasn't compared. In the check's Ta₂O₅ on Si, the barrier for holes is 0.53 eV above one group's measured value. This design may miss by another amount.", "this_stack": {"electron_barrier_ev": 0.79, "hole_barrier_ev": 3.663, "r2scan_gap_at_one_k_point_ev": 0.71}, "mean_of_all_stacks": {"electron_barrier_ev": 0.759, "hole_barrier_ev": 3.694, "percent_with_a_gap": 90.0}, "partly_crystallised": false, "strongest_bragg_peak_of_the_cations": 0.294, "mean_atom_of_the_channel_faces": {"bonds_to_insulator_anions": 2.0, "bonds_to_insulator_cations": 0.0, "bonds_along_the_face": 0.0, "share_with_under_four_bonds": 0.0}, "largest_force_left_ev_angstrom": 0.278, "quench_ps": 13.8, "structure_from_learned_potential": {"lattice_angstrom": [[10.88, 0.0, 0.0], [0.0, 10.88, 0.0], [0.0, 0.0, 33.225]], "sites_fractional": [["Si", 0.0243, 0.0586, 0.4163], ["Si", 0.2412, 0.2462, 0.4018], ["Si", 0.9817, 0.4861, 0.416], ["Si", 0.2694, 0.7834, 0.4097], ["Si", 0.4899, 0.9713, 0.4087], ["Si", 0.7786, 0.2759, 0.4114], ["Si", 0.4527, 0.4406, 0.411], ["Si", 0.7198, 0.7582, 0.4155], ["Si", 0.1152, 0.3834, 0.3677], ["Si", 0.3777, 0.1169, 0.3682], ["Si", 0.1191, 0.8924, 0.3735], ["Si", 0.3697, 0.6187, 0.3729], ["Si", 0.6197, 0.367, 0.3711], ["Si", 0.8815, 0.1366, 0.3681], ["Si", 0.6196, 0.8682, 0.3645], ["Si", 0.8649, 0.6301, 0.3765], ["Si", 0.0011, 0.2542, 0.3257], ["Si", 0.2472, 0.9982, 0.3276], ["Si", 0.9961, 0.7534, 0.3325], ["Si", 0.2477, 0.5031, 0.3281], ["Si", 0.501, 0.2451, 0.3276], ["Si", 0.7525, 0.0022, 0.3287], ["Si", 0.4936, 0.7398, 0.3274], ["Si", 0.7467, 0.502, 0.331], ["Si", 0.125, 0.125, 0.2865], ["Si", 0.375, 0.375, 0.2865], ["Si", 0.125, 0.625, 0.2865], ["Si", 0.375, 0.875, 0.2865], ["Si", 0.625, 0.125, 0.2865], ["Si", 0.875, 0.375, 0.2865], ["Si", 0.625, 0.625, 0.2865], ["Si", 0.875, 0.875, 0.2865], ["Si", 0.0, 0.0, 0.2456], ["Si", 0.25, 0.25, 0.2456], ["Si", 0.0, 0.5, 0.2456], ["Si", 0.25, 0.75, 0.2456], ["Si", 0.5, 0.0, 0.2456], ["Si", 0.75, 0.25, 0.2456], ["Si", 0.5, 0.5, 0.2456], ["Si", 0.75, 0.75, 0.2456], ["Si", 0.125, 0.375, 0.2047], ["Si", 0.375, 0.125, 0.2047], ["Si", 0.125, 0.875, 0.2047], ["Si", 0.375, 0.625, 0.2047], ["Si", 0.625, 0.375, 0.2047], ["Si", 0.875, 0.125, 0.2047], ["Si", 0.625, 0.875, 0.2047], ["Si", 0.875, 0.625, 0.2047], ["Si", 0.0, 0.25, 0.1637], ["Si", 0.25, 0.0, 0.1637], ["Si", 0.0, 0.75, 0.1637], ["Si", 0.25, 0.5, 0.1637], ["Si", 0.5, 0.25, 0.1637], ["Si", 0.75, 0.0, 0.1637], ["Si", 0.5, 0.75, 0.1637], ["Si", 0.75, 0.5, 0.1637], ["Si", 0.125, 0.125, 0.1228], ["Si", 0.375, 0.375, 0.1228], ["Si", 0.125, 0.625, 0.1228], ["Si", 0.375, 0.875, 0.1228], ["Si", 0.625, 0.125, 0.1228], ["Si", 0.875, 0.375, 0.1228], ["Si", 0.625, 0.625, 0.1228], ["Si", 0.875, 0.875, 0.1228], ["Si", 0.9955, 0.0062, 0.0843], ["Si", 0.2556, 0.243, 0.0812], ["Si", 0.9963, 0.5023, 0.0816], ["Si", 0.2501, 0.7521, 0.0826], ["Si", 0.5007, 0.9978, 0.0795], ["Si", 0.7493, 0.2505, 0.0811], ["Si", 0.5005, 0.4996, 0.0828], ["Si", 0.752, 0.7485, 0.0806], ["Si", 0.1202, 0.3697, 0.0448], ["Si", 0.3801, 0.1192, 0.0355], ["Si", 0.1258, 0.8865, 0.0459], ["Si", 0.3782, 0.6291, 0.043], ["Si", 0.6252, 0.3762, 0.0408], ["Si", 0.8724, 0.1235, 0.0407], ["Si", 0.6238, 0.8692, 0.0387], ["Si", 0.8794, 0.6265, 0.0375], ["Si", 0.025, 0.2239, 0.0029], ["Si", 0.2269, 0.0114, 0.9977], ["Si", 0.9855, 0.7915, 0.0039], ["Si", 0.2624, 0.4827, 0.009], ["Si", 0.4771, 0.2816, 0.998], ["Si", 0.7658, 0.9809, 0.9996], ["Si", 0.5224, 0.7187, 0.998], ["Si", 0.7334, 0.5129, 0.9991], ["Ta", 0.2454, 0.5242, 0.9092], ["Ta", 0.273, 0.343, 0.6636], ["O", 0.4354, 0.2753, 0.6474], ["O", 0.542, 0.489, 0.5985], ["O", 0.6161, 0.8783, 0.8985], ["O", 0.4914, 0.0034, 0.8088], ["O", 0.0448, 0.9353, 0.8998], ["O", 0.3385, 0.4929, 0.6713], ["O", 0.5107, 0.1198, 0.8947], ["O", 0.7881, 0.8625, 0.4423], ["Ta", 0.9931, 0.6216, 0.8693], ["Ta", 0.309, 0.047, 0.8323], ["O", 0.6741, 0.6082, 0.7705], ["Y", 0.722, 0.269, 0.8343], ["O", 0.8842, 0.5268, 0.6575], ["O", 0.2808, 0.8495, 0.6562], ["Y", 0.5265, 0.6865, 0.8979], ["O", 0.8664, 0.9725, 0.778], ["O", 0.3406, 0.3434, 0.4235], ["O", 0.9344, 0.5889, 0.8117], ["O", 0.2241, 0.1388, 0.6651], ["Ta", 0.4244, 0.9431, 0.7566], ["O", 0.6918, 0.8198, 0.8101], ["O", 0.2544, 0.9448, 0.9544], ["O", 0.9956, 0.7582, 0.6871], ["O", 0.0269, 0.7755, 0.7711], ["O", 0.0926, 0.4117, 0.6642], ["Y", 0.38, 0.684, 0.676], ["O", 0.55, 0.3445, 0.8576], ["O", 0.7141, 0.0403, 0.9575], ["O", 0.3363, 0.5715, 0.4902], ["Ta", 0.1129, 0.4628, 0.5898], ["O", 0.8636, 0.3358, 0.7938], ["O", 0.8813, 0.9867, 0.6869], ["O", 0.9677, 0.1904, 0.6358], ["O", 0.244, 0.6288, 0.7973], ["O", 0.746, 0.2388, 0.9027], ["Ta", 0.0332, 0.592, 0.6759], ["O", 0.3654, 0.0161, 0.7092], ["O", 0.4222, 0.4928, 0.9061], ["O", 0.3038, 0.6952, 0.8941], ["Y", 0.996, 0.9195, 0.8343], ["O", 0.9703, 0.5239, 0.7313], ["O", 0.0928, 0.6518, 0.9152], ["O", 0.8759, 0.3823, 0.4266], ["O", 0.1115, 0.6173, 0.6213], ["O", 0.1416, 0.1546, 0.4263], ["O", 0.9585, 0.3948, 0.5934], ["O", 0.1349, 0.4913, 0.5364], ["Ta", 0.564, 0.3252, 0.6133], ["O", 0.783, 0.4382, 0.9605], ["O", 0.6185, 0.6989, 0.4472], ["O", 0.0504, 0.534, 0.4568], ["Ta", 0.1718, 0.6176, 0.492], ["O", 0.4392, 0.7748, 0.74], ["O", 0.604, 0.9329, 0.7447], ["O", 0.2545, 0.3446, 0.902], ["O", 0.6018, 0.5605, 0.5276], ["O", 0.5, 0.2795, 0.9495], ["Ta", 0.2059, 0.1253, 0.7254], ["Ta", 0.8919, 0.3474, 0.6478], ["O", 0.1048, 0.4275, 0.7848], ["O", 0.2964, 0.917, 0.8709], ["Ta", 0.9232, 0.0235, 0.6333], ["O", 0.2601, 0.2946, 0.7188], ["O", 0.5838, 0.6752, 0.6875], ["O", 0.3652, 0.3786, 0.001], ["Ta", 0.7542, 0.0243, 0.4647], ["O", 0.7927, 0.789, 0.7285], ["O", 0.7817, 0.0193, 0.6051], ["Y", 0.1956, 0.807, 0.5908], ["O", 0.1171, 0.7655, 0.8505], ["O", 0.871, 0.8784, 0.9887], ["O", 0.4605, 0.7419, 0.526], ["O", 0.0358, 0.9171, 0.6121], ["O", 0.8783, 0.7564, 0.8599], ["O", 0.7203, 0.0064, 0.5171], ["O", 0.4624, 0.7198, 0.8364], ["Ta", 0.0933, 0.6067, 0.7686], ["Ta", 0.6558, 0.0375, 0.9026], ["O", 0.2346, 0.3523, 0.6038], ["O", 0.5194, 0.4727, 0.4531], ["Y", 0.6106, 0.9938, 0.577], ["Ta", 0.761, 0.665, 0.8188], ["Ta", 0.1641, 0.8351, 0.918], ["O", 0.306, 0.099, 0.7734], ["O", 0.4629, 0.7548, 0.9562], ["Ta", 0.9702, 0.3484, 0.7524], ["O", 0.5693, 0.2071, 0.5755], ["O", 0.6739, 0.1623, 0.7821], ["Ta", 0.438, 0.2995, 0.8952], ["O", 0.7391, 0.1976, 0.4509], ["O", 0.893, 0.5029, 0.8935], ["O", 0.0822, 0.7904, 0.9673], ["O", 0.9746, 0.2836, 0.8764], ["O", 0.2911, 0.8829, 0.794], ["O", 0.6301, 0.6158, 0.9851], ["O", 0.2906, 0.9846, 0.5897], ["Ta", 0.6959, 0.9997, 0.7928], ["O", 0.2, 0.734, 0.4495], ["O", 0.1468, 0.7335, 0.5312], ["O", 0.7244, 0.3188, 0.6367], ["Y", 0.1384, 0.3008, 0.8425], ["Ta", 0.5135, 0.6191, 0.4855], ["O", 0.1379, 0.5024, 0.8614], ["Ta", 0.2997, 0.7512, 0.8334], ["Ta", 0.6301, 0.7395, 0.7351], ["O", 0.067, 0.2036, 0.7539], ["Ta", 0.9508, 0.8799, 0.7271], ["O", 0.6779, 0.594, 0.8588], ["O", 0.2125, 0.5231, 0.9646], ["O", 0.7414, 0.052, 0.8496], ["O", 0.9727, 0.2782, 0.9607], ["O", 0.3767, 0.6853, 0.6056], ["O", 0.1379, 0.077, 0.8319], ["Ta", 0.3382, 0.0074, 0.6421], ["O", 0.0986, 0.9821, 0.7259], ["O", 0.6186, 0.7852, 0.5897], ["O", 0.1285, 0.1234, 0.9896], ["O", 0.9374, 0.0424, 0.4559], ["Ta", 0.5196, 0.6617, 0.5741], ["O", 0.8843, 0.3101, 0.7037], ["O", 0.5827, 0.01, 0.4448], ["O", 0.337, 0.2072, 0.8517], ["Ta", 0.8736, 0.341, 0.9192], ["O", 0.3832, 0.874, 0.4247], ["O", 0.5039, 0.0077, 0.6344], ["O", 0.1727, 0.6218, 0.7175]]}, "structure_after_r2scan": {"lattice_angstrom": [[10.88, 0.0, 0.0], [0.0, 10.88, 0.0], [0.0, 0.0, 33.225]], "sites_fractional": [["Si", 0.0252, 0.0597, 0.4141], ["Si", 0.2412, 0.2473, 0.4005], ["Si", 0.9829, 0.4872, 0.4152], ["Si", 0.2697, 0.7866, 0.4082], ["Si", 0.4902, 0.9726, 0.4068], ["Si", 0.7795, 0.278, 0.4099], ["Si", 0.4527, 0.4416, 0.4104], ["Si", 0.7211, 0.7597, 0.4132], ["Si", 0.1149, 0.3846, 0.3673], ["Si", 0.3783, 0.1189, 0.3677], ["Si", 0.1198, 0.8939, 0.3725], ["Si", 0.3689, 0.6192, 0.3734], ["Si", 0.6194, 0.3691, 0.3708], ["Si", 0.8813, 0.1383, 0.3672], ["Si", 0.6191, 0.869, 0.3631], ["Si", 0.8667, 0.6312, 0.3764], ["Si", 0.0019, 0.2552, 0.3251], ["Si", 0.2484, 0.9995, 0.3271], ["Si", 0.9972, 0.754, 0.3319], ["Si", 0.2481, 0.5032, 0.3278], ["Si", 0.5018, 0.2462, 0.3272], ["Si", 0.753, 0.0026, 0.328], ["Si", 0.4926, 0.7389, 0.327], ["Si", 0.7478, 0.5027, 0.3307], ["Si", 0.125, 0.125, 0.2865], ["Si", 0.375, 0.375, 0.2865], ["Si", 0.125, 0.625, 0.2865], ["Si", 0.375, 0.875, 0.2865], ["Si", 0.625, 0.125, 0.2865], ["Si", 0.875, 0.375, 0.2865], ["Si", 0.625, 0.625, 0.2865], ["Si", 0.875, 0.875, 0.2865], ["Si", 0.0, 0.0, 0.2456], ["Si", 0.25, 0.25, 0.2456], ["Si", 0.0, 0.5, 0.2456], ["Si", 0.25, 0.75, 0.2456], ["Si", 0.5, 0.0, 0.2456], ["Si", 0.75, 0.25, 0.2456], ["Si", 0.5, 0.5, 0.2456], ["Si", 0.75, 0.75, 0.2456], ["Si", 0.125, 0.375, 0.2047], ["Si", 0.375, 0.125, 0.2047], ["Si", 0.125, 0.875, 0.2047], ["Si", 0.375, 0.625, 0.2047], ["Si", 0.625, 0.375, 0.2047], ["Si", 0.875, 0.125, 0.2047], ["Si", 0.625, 0.875, 0.2047], ["Si", 0.875, 0.625, 0.2047], ["Si", 0.0, 0.25, 0.1637], ["Si", 0.25, 0.0, 0.1637], ["Si", 0.0, 0.75, 0.1637], ["Si", 0.25, 0.5, 0.1637], ["Si", 0.5, 0.25, 0.1637], ["Si", 0.75, 0.0, 0.1637], ["Si", 0.5, 0.75, 0.1637], ["Si", 0.75, 0.5, 0.1637], ["Si", 0.125, 0.125, 0.1228], ["Si", 0.375, 0.375, 0.1228], ["Si", 0.125, 0.625, 0.1228], ["Si", 0.375, 0.875, 0.1228], ["Si", 0.625, 0.125, 0.1228], ["Si", 0.875, 0.375, 0.1228], ["Si", 0.625, 0.625, 0.1228], ["Si", 0.875, 0.875, 0.1228], ["Si", 0.9965, 0.0048, 0.0838], ["Si", 0.2568, 0.2433, 0.0815], ["Si", 0.9975, 0.5011, 0.0806], ["Si", 0.2517, 0.7498, 0.0825], ["Si", 0.5041, 0.9953, 0.0794], ["Si", 0.7503, 0.25, 0.0803], ["Si", 0.5024, 0.4969, 0.0824], ["Si", 0.7534, 0.7465, 0.0799], ["Si", 0.1246, 0.369, 0.0434], ["Si", 0.3834, 0.1204, 0.0365], ["Si", 0.127, 0.8837, 0.046], ["Si", 0.3786, 0.6244, 0.0424], ["Si", 0.6262, 0.3756, 0.0388], ["Si", 0.8734, 0.1216, 0.0393], ["Si", 0.6259, 0.8657, 0.0369], ["Si", 0.8803, 0.626, 0.0353], ["Si", 0.0306, 0.2203, 0.003], ["Si", 0.2306, 0.013, 0.0006], ["Si", 0.9937, 0.7877, 0.0021], ["Si", 0.271, 0.4756, 0.007], ["Si", 0.4817, 0.2744, 0.9963], ["Si", 0.7734, 0.9731, 0.9982], ["Si", 0.5166, 0.7169, 0.9968], ["Si", 0.7297, 0.5159, 0.9968], ["Ta", 0.2566, 0.5032, 0.9083], ["Ta", 0.2946, 0.3371, 0.6606], ["O", 0.4614, 0.2705, 0.6472], ["O", 0.5724, 0.4834, 0.5985], ["O", 0.6299, 0.869, 0.8987], ["O", 0.5242, 0.0079, 0.8109], ["O", 0.1003, 0.8879, 0.8923], ["O", 0.3702, 0.4803, 0.6732], ["O", 0.495, 0.0912, 0.8888], ["O", 0.7894, 0.8639, 0.44], ["Ta", 0.0113, 0.6005, 0.8654], ["Ta", 0.3555, 0.0419, 0.8397], ["O", 0.6945, 0.6116, 0.7705], ["Y", 0.7674, 0.2689, 0.8358], ["O", 0.9143, 0.5332, 0.6614], ["O", 0.3211, 0.8524, 0.657], ["Y", 0.5457, 0.672, 0.9023], ["O", 0.9016, 0.9709, 0.7801], ["O", 0.3407, 0.3445, 0.4225], ["O", 0.9259, 0.5683, 0.8124], ["O", 0.2617, 0.1421, 0.6665], ["Ta", 0.4542, 0.9522, 0.7592], ["O", 0.7154, 0.8208, 0.8065], ["O", 0.2672, 0.9432, 0.9583], ["O", 0.0235, 0.7688, 0.6853], ["O", 0.0604, 0.781, 0.765], ["O", 0.1221, 0.4257, 0.6579], ["Y", 0.4048, 0.6776, 0.6779], ["O", 0.5798, 0.3229, 0.8589], ["O", 0.7128, 0.0309, 0.9566], ["O", 0.339, 0.5803, 0.4829], ["Ta", 0.1378, 0.4713, 0.5903], ["O", 0.9077, 0.3341, 0.7894], ["O", 0.9201, 0.9939, 0.6828], ["O", 0.9959, 0.1994, 0.6308], ["O", 0.3176, 0.6325, 0.7863], ["O", 0.7512, 0.2266, 0.9062], ["Ta", 0.0667, 0.6029, 0.676], ["O", 0.3908, 0.0274, 0.712], ["O", 0.4367, 0.4778, 0.902], ["O", 0.3228, 0.6767, 0.8903], ["Y", 0.0494, 0.8916, 0.827], ["O", 0.026, 0.5321, 0.7311], ["O", 0.1164, 0.6456, 0.9081], ["O", 0.8772, 0.3835, 0.426], ["O", 0.1389, 0.6296, 0.6202], ["O", 0.1418, 0.1555, 0.4248], ["O", 0.9793, 0.4112, 0.5938], ["O", 0.1572, 0.4988, 0.5368], ["Ta", 0.5977, 0.3238, 0.6162], ["O", 0.7803, 0.4361, 0.9585], ["O", 0.6182, 0.6997, 0.4451], ["O", 0.0529, 0.5362, 0.4562], ["Ta", 0.1761, 0.6256, 0.4898], ["O", 0.4697, 0.7848, 0.7417], ["O", 0.6315, 0.9464, 0.7461], ["O", 0.2698, 0.3275, 0.9076], ["O", 0.6131, 0.56, 0.5253], ["O", 0.512, 0.2536, 0.9476], ["Ta", 0.2358, 0.1295, 0.7299], ["Ta", 0.9262, 0.3561, 0.6486], ["O", 0.1462, 0.4496, 0.7872], ["O", 0.3357, 0.8948, 0.8723], ["Ta", 0.9627, 0.0299, 0.629], ["O", 0.231, 0.3043, 0.7161], ["O", 0.6081, 0.6776, 0.6902], ["O", 0.3735, 0.3766, 0.9929], ["Ta", 0.7552, 0.025, 0.463], ["O", 0.8168, 0.8023, 0.7267], ["O", 0.8234, 0.0084, 0.6005], ["Y", 0.2376, 0.8107, 0.588], ["O", 0.1445, 0.7001, 0.8291], ["O", 0.8837, 0.8778, 0.9843], ["O", 0.4609, 0.7295, 0.5282], ["O", 0.0852, 0.9309, 0.6103], ["O", 0.9122, 0.7517, 0.8558], ["O", 0.7231, 0.0054, 0.516], ["O", 0.5006, 0.7087, 0.8377], ["Ta", 0.151, 0.6189, 0.7689], ["Ta", 0.6546, 0.0308, 0.9023], ["O", 0.2609, 0.3552, 0.6027], ["O", 0.5231, 0.4682, 0.453], ["Y", 0.6419, 0.9934, 0.5779], ["Ta", 0.7767, 0.6623, 0.8211], ["Ta", 0.2078, 0.8125, 0.924], ["O", 0.3396, 0.0998, 0.7773], ["O", 0.4462, 0.7478, 0.9551], ["Ta", 0.028, 0.3526, 0.7533], ["O", 0.6095, 0.2069, 0.5786], ["O", 0.7173, 0.1651, 0.7829], ["Ta", 0.454, 0.2923, 0.8939], ["O", 0.74, 0.1976, 0.4492], ["O", 0.912, 0.4936, 0.895], ["O", 0.0969, 0.7711, 0.9668], ["O", 0.9588, 0.2726, 0.8713], ["O", 0.3261, 0.885, 0.7979], ["O", 0.6257, 0.6169, 0.9785], ["O", 0.3422, 0.9863, 0.5902], ["Ta", 0.7303, 0.0022, 0.7946], ["O", 0.1941, 0.7443, 0.4481], ["O", 0.1642, 0.7391, 0.5309], ["O", 0.7561, 0.3241, 0.6421], ["Y", 0.1427, 0.2701, 0.8417], ["Ta", 0.5191, 0.6161, 0.4834], ["O", 0.1466, 0.4698, 0.8629], ["Ta", 0.34, 0.7385, 0.8326], ["Ta", 0.6541, 0.746, 0.7373], ["O", 0.1179, 0.2093, 0.7722], ["Ta", 0.9708, 0.8862, 0.7252], ["O", 0.7003, 0.5912, 0.8629], ["O", 0.2214, 0.5258, 0.9629], ["O", 0.7506, 0.0489, 0.8518], ["O", 0.9844, 0.2774, 0.9595], ["O", 0.4015, 0.6752, 0.6073], ["O", 0.1791, 0.0574, 0.8383], ["Ta", 0.378, 0.0098, 0.6438], ["O", 0.1201, 0.0035, 0.7283], ["O", 0.6388, 0.7835, 0.5867], ["O", 0.1313, 0.1198, 0.9877], ["O", 0.9382, 0.0423, 0.4537], ["Ta", 0.5412, 0.6559, 0.5732], ["O", 0.9511, 0.3077, 0.7034], ["O", 0.5846, 0.0106, 0.4428], ["O", 0.3511, 0.2178, 0.849], ["Ta", 0.8755, 0.3348, 0.921], ["O", 0.384, 0.8757, 0.4235], ["O", 0.5445, 0.0085, 0.6388], ["O", 0.2153, 0.6394, 0.7134]]}, "definitions": "The barrier for holes is the channel's valence edge less the insulator's, and that for electrons is the insulator's conduction edge less the channel's. By our own rule, the glass's valence edge passes over one filled level for every 20 anions, which in oxides usually puts it 0.2 to 0.7 eV under the highest, and with nitrogen can put it further. Its conduction edge passes over up to as many empty levels that are spread over fewer than ten atoms.", "run_times": ["r²SCAN and HSE06 on the channel's crystal in our DFT code (8 atoms): 26 s on 16 vCPUs (Intel Xeon).", "melt, quench and vibrations of the glass with PET-MAD, 6 runs (99 atoms): 1,159 to 2,492 s each on 4 vCPUs (AMD EPYC, Intel Xeon).", "r²SCAN relaxation of the glass in our DFT code, 6 runs (99 atoms): 208 to 518 s each on 16 vCPUs (AMD EPYC, Intel Xeon).", "levels of the glass in our DFT code, once with HSE06 and twice with dielectric-dependent PBE0, 6 runs (99 atoms): 199 to 825 s each on 16 vCPUs (AMD EPYC, Intel Xeon).", "melt and quench of the insulator on the channel with PET-MAD, 10 runs (216 atoms): 879 to 1,238 s each on 16 vCPUs (AMD EPYC).", "r²SCAN relaxation of the stack in our DFT code, 10 runs (216 atoms): 100 to 479 s each on 16 vCPUs (Intel Xeon)."]}